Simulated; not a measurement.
{"material": "amorphous Sb₁₅Si₁₅Se₇₀", "nominal_atomic_percent": {"Sb": 15.0, "Se": 70.0, "Si": 15.0}, "how_its_cells_were_made": "A learned potential (a NEP) cooled 6 melts of about 100 atoms (starting temperature 1200 K) at 0.7 K/ps, under 0.3 GPa, and another, PET-MAD, annealed them. VASP, in r²SCAN+rVV10 without spin, then relaxed each glass's atoms and volume at 0 K. The melts were cooled under a load, which was chosen to bring six trial glasses near their measured densities. So fast a quench leaves more disorder than a real glass has, and the composition may really crystallise or unmix.", "cell": "Number 5 of 6. One cell's values scatter about the glass's.", "atoms_in_the_cell": {"Sb": 14, "Se": 68, "Si": 15}, "structure": {"method": "A learned potential's quench, last relaxed in r²SCAN+rVV10 by our DFT code.", "cubic_cell_side_angstrom": 14.398, "positions_angstrom": {"Sb": [[1.44, 12.16, 4.18], [3.06, 4.93, 11.82], [5.52, 11.07, 2.32], [11.69, 13.83, 7.27], [8.37, 5.61, 1.56], [5.1, 12.68, 6.11], [13.91, 0.58, 0.4], [14.35, 8.82, 10.9], [10.39, 8.58, 4.65], [13.57, 14.24, 10.89], [12.01, 5.13, 14.1], [8.66, 3.93, 6.94], [8.42, 11.7, 7.79], [5.24, 0.95, 3.42]], "Se": [[14.26, 9.14, 2.42], [3.06, 7.26, 3.62], [11.3, 10.95, 3.93], [7.17, 2.69, 3.99], [6.24, 4.4, 2.62], [12.91, 0.24, 5.03], [6.94, 9.97, 5.57], [4.36, 5.55, 9.61], [0.44, 4.44, 3.2], [14.39, 6.34, 14.35], [4.34, 8.87, 0.81], [11.23, 8.71, 8.79], [0.92, 14.12, 12.84], [1.58, 0.93, 2.16], [4.64, 13.21, 10.01], [12.97, 3.83, 6.0], [9.03, 3.65, 14.39], [5.42, 2.3, 9.14], [7.78, 0.65, 11.23], [10.5, 5.27, 8.24], [6.11, 12.64, 0.26], [10.16, 12.37, 9.72], [3.6, 4.07, 5.02], [7.95, 10.16, 2.02], [2.61, 2.42, 11.55], [4.79, 9.99, 13.27], [8.03, 4.49, 10.87], [3.01, 13.64, 1.43], [0.9, 5.72, 10.49], [1.27, 14.39, 9.21], [9.82, 1.75, 6.04], [0.12, 9.89, 4.57], [9.74, 11.62, 13.51], [13.37, 2.42, 10.46], [6.67, 13.22, 4.03], [2.12, 11.13, 12.71], [10.74, 7.44, 0.16], [11.54, 4.79, 2.3], [7.49, 14.24, 7.57], [10.46, 7.79, 12.22], [12.8, 12.6, 1.25], [12.06, 10.09, 1.82], [14.17, 3.1, 14.0], [12.52, 7.33, 5.5], [5.73, 6.57, 6.36], [11.61, 2.43, 2.64], [6.84, 6.53, 13.98], [1.88, 6.85, 7.02], [2.11, 11.03, 10.47], [1.73, 11.61, 1.66], [13.23, 11.7, 7.67], [9.46, 5.27, 4.87], [9.27, 13.87, 1.74], [4.08, 9.68, 8.08], [1.0, 9.09, 13.33], [9.91, 12.59, 5.81], [12.44, 6.89, 11.37], [3.18, 4.54, 1.04], [3.5, 10.89, 4.96], [9.6, 9.07, 7.11], [11.47, 0.64, 13.22], [3.83, 0.54, 5.57], [12.7, 10.76, 11.4], [6.2, 11.54, 10.73], [4.41, 8.31, 11.62], [5.58, 3.14, 12.96], [1.77, 3.27, 7.89], [7.17, 8.38, 9.13]], "Si": [[2.63, 5.04, 3.2], [5.97, 8.72, 7.17], [8.26, 12.05, 0.79], [5.37, 9.53, 9.92], [11.37, 5.48, 6.13], [6.68, 2.65, 11.0], [11.79, 2.21, 4.95], [11.83, 10.9, 9.29], [7.4, 4.55, 13.08], [1.15, 2.18, 9.8], [6.36, 0.25, 9.47], [10.86, 13.33, 0.17], [3.6, 6.28, 5.62], [2.27, 5.34, 8.71], [0.88, 4.53, 0.99]]}}, "density": {"method": "The volume that VASP's r²SCAN+rVV10 gave after the learned potential's quench.", "known_error": "It was about 4% under the measured density in 32 chalcogenide glasses and films.", "g_per_cm3": 4.17}, "thermal_conductivity": {"method": "Calculated by the harmonic theory of Allen and Feldman, in r²SCAN+rVV10 without spin, by our plane-wave PAW DFT code. That relaxed the cell's atoms again at its volume, to 0.003 eV/Å, and found its force constants by perturbation theory, at 300 eV and Γ. They were interpolated to 4×4×4 wavevectors, with the long-ranged forces of the Born charges. A mode's diffusivity sums its couplings to the others by the heat flux, and we gave that sum's delta function a Gaussian's standard deviation of 0.41 meV, which is four spacings of the lower half of the modes. The modes have Bose–Einstein statistics, and the structure is frozen at every temperature. Anharmonicity, the long free paths of sound waves, any electrons' heat and a film's interfaces are left out.", "known_error": "It usually reads low, and it failed its check on changes. For about 35 chalcogenide glasses and films at room temperature, it gave a median of about 0.75 of the measured value, and 0.6 to 1.15 for eight in ten. Most bulk selenides read about 0.7, as did Ge₂Sb₂Te₅, the best-measured film, while one laboratory's films and two Te-rich glasses mostly read high. It followed the changes among bulk Ge–Ga–Se glasses, but among like tellurides it did worse than assuming none. Other temperatures are unchecked, and many such glasses soften or crystallise below 600 K.", "at_300_k_w_per_m_k": 0.137, "along_x_y_and_z_at_300_k_w_per_m_k": [0.138, 0.146, 0.127], "by_temperature_w_per_m_k": {"100 K": 0.122, "150 K": 0.13, "200 K": 0.134, "250 K": 0.136, "300 K": 0.137, "400 K": 0.138, "500 K": 0.139, "600 K": 0.139}}, "dielectric_response": {"method": "Perturbation theory in r²SCAN+rVV10 by our DFT code, on one shifted k-point, with the ions' part from the harmonic modes at Γ. One soft mode can dominate that part in a cell.", "known_error": "These weren't checked against measurements, and defect levels in a quenched cell's gap can inflate them. In 99 chalcogenide cells the electronic constant was a median 6% above that of a method in VASP, and the static one 9%. In this cell, the program warned that the k-points may be too few for this response.", "electronic_dielectric_constant": 7.8, "static_dielectric_constant": 17.4, "mean_born_charges_e": {"Sb": 2.96, "Se": -1.13, "Si": 2.36}}, "run_times": ["r²SCAN+rVV10 relaxation, perturbation theory with a field and Allen–Feldman sums in our DFT code (97 atoms): 1,108 s on 16 vCPUs (AMD EPYC)."]}